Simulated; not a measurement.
{"formula": "Mg6In5Sn", "space_group": "Cmmm", "property": "plasma frequency and Fermi velocity", "method": {"name": "r²SCAN", "program": "The DFT code and BoltzTraP2 26.3.1", "known_error": "In our tests on 28 metals, its plasma frequencies missed the measured ones by 13% in the median and were mostly too high, most of all in the magnets Fe and FeSn, at 1.7 and 2.6 times the measured."}, "notes": ["The sums over the Fermi surface are at 300 K, without spin–orbit coupling. The plasma frequency is Drude's, unscreened. All electrons are taken to have one mean free path λ, which isn't calculated. Correlations that make electrons heavier are left out."], "caution": "Some of these results are doubtful; see the notes after them.", "values": {"plasma_frequency_eV": 7.94, "rms_fermi_velocity_1e5_m_per_s": 12.4, "resistivity_times_mean_free_path_1e-16_ohm_m2": 10.3, "lowest_plasma_frequency_eV": 7.67, "highest_plasma_frequency_eV": 8.28, "resistivity_times_mean_free_path_along_best_axis_1e-16_ohm_m2": 9.74, "resistivity_times_mean_free_path_along_worst_axis_1e-16_ohm_m2": 11.0}, "structure": {"cell": {"a": 4.568, "b": 13.708, "c": 8.746}, "sites": [["Mg", "4k", 0, 0, 0.25], ["Mg", "8n", 0, 0.3335, 0.2485], ["In", "2b", 0.5, 0, 0], ["In", "4i", 0, 0.1661, 0], ["In", "4j", 0, 0.1691, 0.5], ["Sn", "2c", 0.5, 0, 0.5]], "relaxed_in": "r²SCAN", "starting_structure": "a calculated one from the Alexandria database"}, "ground_state": {"method": "r²SCAN", "program": "dft", "energy_above_hull_meV_per_atom": 31, "magnetic_order": "none"}, "notes_on_the_results": {"notes": ["The plasma frequency is 8.28 eV along b, 7.86 along a and 7.67 along c, with a root mean square of 7.94. On their own k-mesh, these sums have 0.36 states per eV and atom at the Fermi level.", "The resistivity times λ is 9.74 × 10⁻¹⁶ Ω m² along b, 10.3 along a and 11.0 along c, with a harmonic mean of 10.3.", "These figures aren't quite converged: between the two densest k-meshes that were used, the lowest, the middle and the highest plasma frequency differ by 0.18, 0.45 and 0.33 eV, and their root mean square by 4%.", "A check of the slopes at some points suggests that the interpolation makes the plasma frequency about 6% too low.", "The remaining notes are on the crystal's structure and ground state.", "The crystal's relaxation began in space group C2/m with 12 atoms in the primitive cell, and ended within 0.03 Å of the higher symmetry of space group Cmmm."]}, "run_times": {"this_property": ["r²SCAN single point with band energies, 18 runs (12 atoms, 162 k-points): from 12 s (bands at 90 k-points) to 73 s (bands at 2,102 k-points) on 16 vCPUs (AMD EPYC), summing to 14 min.", "BoltzTraP2, band interpolation and Boltzmann transport, 4 runs (12 atoms): from 16 s (7 bands, 90 irreducible k-points) to 25 s (8 bands, 1,583 irreducible k-points) on 4 vCPUs (Intel Xeon), summing to 79 s.", "BoltzTraP2, band interpolation and Boltzmann transport, 2 runs (12 atoms, 8 bands): 55 s (4,688 irreducible k-points) and 7.4 min (12,612 irreducible k-points) on 32 vCPUs.", "Together these used 8.1 vCPU-hours."]}}